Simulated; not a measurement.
{"formula": "C8H14N2O2", "space_group": "P-1", "property": "effective masses", "method": {"name": "r²SCAN+rVV10 without spin–orbit coupling or phonons, as the bare bands' conductivity masses, averaged over each edge's carriers at 300 K", "program": "The DFT code and BoltzTraP2 26.3.1"}, "notes": ["A carrier's mass is the harmonic mean over directions.", "The distance to the next band is the least at one k-point, among the states within 0.1 eV of the edge.", "A density-of-states mass gives the effective density of states at 300 K, and can lie under the conductivity mass where a band isn't parabolic.", "Coordinates of k are in the reciprocal axes of the conventional cell.", "The remaining notes are on the crystal's structure and ground state.", "In a crystal of molecules, the gap in r²SCAN+rVV10 was typically 35 to 45% narrower than by G₀W₀ in our tests."], "caution": "Some of these results are doubtful; see the notes after them.", "structure": {"cell": {"a": 6.769, "b": 7.129, "c": 8.675, "alpha": 83.71, "beta": 84.57, "gamma": 83.69}, "sites": [["C", "2i", -0.0053, 0.007, 0.2294], ["C", "2i", 0.0785, 0.7076, 0.6217], ["C", "2i", 0.0798, 0.1355, 0.3305], ["C", "2i", 0.2084, 0.3001, 0.9677], ["C", "2i", 0.2727, 0.2135, 0.2534], ["C", "2i", 0.3061, 0.5215, 0.1384], ["C", "2i", 0.363, 0.5083, 0.2975], ["C", "2i", 0.4421, 0.0594, 0.2248], ["H", "2i", 0.0323, 0.6324, 0.5303], ["H", "2i", 0.0733, 0.91, 0.869], ["H", "2i", 0.0491, 0.3171, 0.9519], ["H", "2i", 0.1223, 0.0663, 0.7012], ["H", "2i", 0.1124, 0.6056, 0.7214], ["H", "2i", 0.1061, 0.8996, 0.1846], ["H", "2i", 0.129, 0.0505, 0.4352], ["H", "2i", 0.2169, 0.7681, 0.5775], ["H", "2i", 0.2858, 0.392, 0.8787], ["H", "2i", 0.266, 0.1533, 0.9558], ["H", "2i", 0.3999, 0.9601, 0.1496], ["H", "2i", 0.419, 0.6145, 0.3571], ["H", "2i", 0.4275, 0.8753, 0.8306], ["H", "2i", 0.4772, 0.9817, 0.336], ["O", "2i", 0.3099, 0.6594, 0.0397], ["O", "2i", 0.374, 0.2687, 0.5008], ["N", "2i", 0.2461, 0.3502, 0.1185], ["N", "2i", 0.3433, 0.3373, 0.3642]], "relaxed_in": "r²SCAN+rVV10", "starting_structure": "a measured one from the Crystallography Open Database"}, "values": {"electron_mass_mₑ": 10, "electron_masses_by_direction_mₑ": {"at 16° from [110]": 5.9, "at 19° from the normal to the ab plane": 11, "at 11° from [1−10]": 24}, "electron_density_of_states_mass_mₑ": 9.5, "effective_density_of_conduction_states_at_300_K_per_cm3": 7.4e+20, "conduction_bottom_at": "near k = (0.33, 0.17, −0.28)", "distance_to_the_next_conduction_band_eV": 0.03, "hole_mass_mₑ": 14, "hole_masses_by_direction_mₑ": {"at 20° from [1−11]": 11, "at 11° from b": 13, "along [10−1]": 20}, "hole_density_of_states_mass_mₑ": 11, "effective_density_of_valence_states_at_300_K_per_cm3": 8.8e+20, "valence_top_at": "near k = (0.46, 0.08, 0.18)", "distance_to_the_next_valence_band_eV": 0.0}, "ground_state": {"method": "r²SCAN+rVV10", "program": "dft", "energy_above_hull_meV_per_atom": 198, "magnetic_order": "none"}, "notes_on_the_results": {"notes": ["HSE06 puts the valence top at zone-boundary point k = (0.5, 0, 0), so the holes' masses may differ from these.", "The remaining notes are on the crystal's structure and ground state.", "Its volume ends 7% smaller than in the measured structure from which it began. The calculation leaves out thermal and zero-point expansion.", "Another structure of this formula, in space group Pbca, made of separate C₄H₇ON molecules, lies 66 meV per atom below the crystal."], "on_the_method": {"known_error": "We have no test on crystals of molecules or on bands as narrow as its electrons' and holes', whose masses depend strongly on the functional, and whose real carriers often hop as small polarons."}}, "run_times": {"this_property": ["r²SCAN+rVV10 single point with band energies, 5 runs (52 atoms, 24 k-points): from 9 s (bands at 2 k-points) to 49 s (bands at 320 k-points) on 16 vCPUs, summing to 2.1 min.", "BoltzTraP2, band interpolation and Boltzmann transport (52 atoms, 6 bands, 343 irreducible k-points): 4 s on 4 vCPUs (AMD EPYC).", "Together these used 33 vCPU-minutes."]}}